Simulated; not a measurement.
{"material": "amorphous Si₀.₉Ba₀.₁O₁.₃₈N₀.₃₅ on GaN", "family": "amorphous insulators on GaN and silicon carbide", "design": {"channel": "GaN", "host": "Si", "guest": "Ba", "share": 0.1, "nitrogen": 0.2}, "what": "one periodic stack of amorphous Si₀.₉Ba₀.₁O₁.₃₈N₀.₃₅ and GaN(0001), with two interfaces", "formula": "Ba5Ga120H18N138O71Si42", "method": "Quenched from the melt with the learned potential PET-MAD, and partly relaxed in r²SCAN with the channel's inner planes held. The barriers use this stack's line-up, HSE06 edges for the channel, and dielectric-dependent PBE0 edges for the vibrating glass. The channel is two mirrored halves, whose backs are capped with hydrogen and face each other across a gap.", "check_against_measurements": {"summary": "Barriers for holes were compared with 18 photoemission values from three groups, mostly of simple oxides on GaN. A change of insulator within one group's values was 0.63 eV off, against 1.03 eV for predicting no change, but among the metal oxides alone it was hardly better than predicting no change. Barriers for electrons failed the same check (1.6 eV off, no better than no change), and oxynitrides, the interface's own dipole and the other properties are unchecked.", "properties": {"barrier for holes": {"bar": "missed, with an error in a change of 0.63 eV, where 0.5 was allowed and predicting no change gives 1.03", "least_change_taken_as_resolved": "0.65 eV"}}, "failed": {"barrier for electrons": "an error in a change of 1.63 eV, against a bar of 0.50 and 1.60 for predicting no change"}}, "known_limit": "Against 12 measured cases on GaN and SiC, ten of this method's conduction edges were within about 0.8 eV, as often high as low. MgO's was about 3 eV too low, and that of an oxide of Al and Ti 1.5 eV too high. So a change in the barrier for electrons between insulators was no better than predicting none.", "caveats": ["By our own rule, a cell is partly crystallised if its cations' strongest Bragg peak is over half a perfect crystal's. Glassy ones have 0.15 to 0.4 of it, and some lie between.", "The hybrid's gaps of these glasses can miss those of real films by about 2 eV either way. Silica's is 9.9 eV against a measured 8.9 (Afanas'ev and Stesmans, 2000), and MgO's barriers on GaN are 2.3 eV for holes and 0.1 for electrons, against a measured 1.2 and 2.8 (Supardan and colleagues, 2019)."], "against_photoemission": "This very pair wasn't compared. In the check's SiO₂ on GaN, the barrier for holes is within 0.1 eV of the median of 2 series of measurements (whose values span 1.2 eV). Nitrogen moves the valence edge, and this design may miss by another amount.", "quench_ps": 13.8, "partly_crystallised": false, "strongest_bragg_peak_of_the_cations": 0.244, "barriers_ev": {"electrons": 4.15, "holes": -0.181}, "r2scan_gap_at_one_k_point_ev": 0.445, "largest_force_left_ev_angstrom": 0.12, "structure_from_learned_potential": {"lattice_angstrom": [[9.567, 5.524, 0.0], [-9.567, 5.524, 0.0], [0.0, 0.0, 49.646]], "sites_fractional": [["Ga", 0.0016, 0.5085, 0.5634], ["Ga", 0.1761, 0.8437, 0.5658], ["Ga", 0.0031, 0.0062, 0.5587], ["Ga", 0.1696, 0.3432, 0.5648], ["Ga", 0.3378, 0.6791, 0.5668], ["Ga", 0.3457, 0.1746, 0.5627], ["Ga", 0.5056, 0.5118, 0.5672], ["Ga", 0.6689, 0.8364, 0.5619], ["Ga", 0.5152, 0.0041, 0.5658], ["Ga", 0.6697, 0.3413, 0.5669], ["Ga", 0.8365, 0.6745, 0.5645], ["Ga", 0.8392, 0.1751, 0.5659], ["N", 0.1696, 0.674, 0.5525], ["N", 0.347, 0.0079, 0.552], ["N", 0.1735, 0.1734, 0.5531], ["N", 0.3384, 0.51, 0.5538], ["N", 0.5042, 0.8367, 0.5509], ["N", 0.5056, 0.3456, 0.5522], ["N", 0.6694, 0.6713, 0.5512], ["N", 0.8361, 0.0055, 0.551], ["N", 0.674, 0.1778, 0.5528], ["N", 0.8339, 0.5061, 0.5517], ["N", 0.0063, 0.8401, 0.5522], ["N", 0.0021, 0.341, 0.5518], ["Ga", 0.1676, 0.6675, 0.513], ["Ga", 0.3357, 0.0005, 0.5128], ["Ga", 0.1691, 0.1691, 0.5121], ["Ga", 0.3353, 0.5026, 0.5137], ["Ga", 0.4994, 0.8335, 0.5123], ["Ga", 0.5024, 0.3363, 0.5129], ["Ga", 0.6664, 0.6662, 0.5124], ["Ga", 0.8321, 0.0008, 0.5116], ["Ga", 0.6673, 0.1685, 0.5134], ["Ga", 0.8326, 0.4997, 0.5127], ["Ga", 0.0008, 0.8322, 0.5122], ["Ga", 0.9995, 0.334, 0.5127], ["N", 0.0, 0.5, 0.5], ["N", 0.1667, 0.8333, 0.5], ["N", 0.0, 0.0, 0.5], ["N", 0.1667, 0.3333, 0.5], ["N", 0.3333, 0.6667, 0.5], ["N", 0.3333, 0.1667, 0.5], ["N", 0.5, 0.5, 0.5], ["N", 0.6667, 0.8333, 0.5], ["N", 0.5, 0.0, 0.5], ["N", 0.6667, 0.3333, 0.5], ["N", 0.8333, 0.6667, 0.5], ["N", 0.8333, 0.1667, 0.5], ["Ga", 0.0, 0.5, 0.4605], ["Ga", 0.1667, 0.8333, 0.4605], ["Ga", 0.0, 0.0, 0.4605], ["Ga", 0.1667, 0.3333, 0.4605], ["Ga", 0.3333, 0.6667, 0.4605], ["Ga", 0.3333, 0.1667, 0.4605], ["Ga", 0.5, 0.5, 0.4605], ["Ga", 0.6667, 0.8333, 0.4605], ["Ga", 0.5, 0.0, 0.4605], ["Ga", 0.6667, 0.3333, 0.4605], ["Ga", 0.8333, 0.6667, 0.4605], ["Ga", 0.8333, 0.1667, 0.4605], ["N", 0.1667, 0.6667, 0.4476], ["N", 0.3333, 1.0, 0.4476], ["N", 0.1667, 0.1667, 0.4476], ["N", 0.3333, 0.5, 0.4476], ["N", 0.5, 0.8333, 0.4476], ["N", 0.5, 0.3333, 0.4476], ["N", 0.6667, 0.6667, 0.4476], ["N", 0.8333, 1.0, 0.4476], ["N", 0.6667, 0.1667, 0.4476], ["N", 0.8333, 0.5, 0.4476], ["N", 0.0, 0.8333, 0.4476], ["N", 1.0, 0.3333, 0.4476], ["Ga", 0.1667, 0.6667, 0.4082], ["Ga", 0.3333, 1.0, 0.4082], ["Ga", 0.1667, 0.1667, 0.4082], ["Ga", 0.3333, 0.5, 0.4082], ["Ga", 0.5, 0.8333, 0.4082], ["Ga", 0.5, 0.3333, 0.4082], ["Ga", 0.6667, 0.6667, 0.4082], ["Ga", 0.8333, 1.0, 0.4082], ["Ga", 0.6667, 0.1667, 0.4082], ["Ga", 0.8333, 0.5, 0.4082], ["Ga", 0.0, 0.8333, 0.4082], ["Ga", 1.0, 0.3333, 0.4082], ["N", 0.0, 0.5, 0.3953], ["N", 0.1667, 0.8333, 0.3953], ["N", 0.0, 0.0, 0.3953], ["N", 0.1667, 0.3333, 0.3953], ["N", 0.3333, 0.6667, 0.3953], ["N", 0.3333, 0.1667, 0.3953], ["N", 0.5, 0.5, 0.3953], ["N", 0.6667, 0.8333, 0.3953], ["N", 0.5, 0.0, 0.3953], ["N", 0.6667, 0.3333, 0.3953], ["N", 0.8333, 0.6667, 0.3953], ["N", 0.8333, 0.1667, 0.3953], ["Ga", 0.0, 0.5, 0.3559], ["Ga", 0.1667, 0.8333, 0.3559], ["Ga", 0.0, 0.0, 0.3559], ["Ga", 0.1667, 0.3333, 0.3559], ["Ga", 0.3333, 0.6667, 0.3559], ["Ga", 0.3333, 0.1667, 0.3559], ["Ga", 0.5, 0.5, 0.3559], ["Ga", 0.6667, 0.8333, 0.3559], ["Ga", 0.5, 0.0, 0.3559], ["Ga", 0.6667, 0.3333, 0.3559], ["Ga", 0.8333, 0.6667, 0.3559], ["Ga", 0.8333, 0.1667, 0.3559], ["N", 0.1667, 0.6667, 0.343], ["N", 0.3333, 1.0, 0.343], ["N", 0.1667, 0.1667, 0.343], ["N", 0.3333, 0.5, 0.343], ["N", 0.5, 0.8333, 0.343], ["N", 0.5, 0.3333, 0.343], ["N", 0.6667, 0.6667, 0.343], ["N", 0.8333, 1.0, 0.343], ["N", 0.6667, 0.1667, 0.343], ["N", 0.8333, 0.5, 0.343], ["N", 0.0, 0.8333, 0.343], ["N", 1.0, 0.3333, 0.343], ["H", 0.3333, 1.0, 0.3225], ["H", 0.1667, 0.1667, 0.3225], ["H", 0.3333, 0.5, 0.3225], ["H", 0.5, 0.8333, 0.3225], ["H", 0.6667, 0.6667, 0.3225], ["H", 0.6667, 0.1667, 0.3225], ["H", 0.8333, 0.5, 0.3225], ["H", 0.0, 0.8333, 0.3225], ["H", 1.0, 0.3333, 0.3225], ["Ga", 0.0021, 0.5002, 0.0016], ["Ga", 0.176, 0.835, 0.9973], ["Ga", 0.0029, 0.9966, 0.002], ["Ga", 0.1626, 0.3245, 0.9985], ["Ga", 0.3359, 0.6652, 0.0065], ["Ga", 0.3352, 0.16, 0.9995], ["Ga", 0.4939, 0.4895, 0.9988], ["Ga", 0.6715, 0.8285, 0.9988], ["Ga", 0.5025, 0.0035, 0.9979], ["Ga", 0.6717, 0.3364, 0.9997], ["Ga", 0.8344, 0.6649, 0.0047], ["Ga", 0.8365, 0.1645, 0.0003], ["N", 0.1705, 0.6682, 0.0131], ["N", 0.3366, 0.9959, 0.0137], ["N", 0.1688, 0.1629, 0.0133], ["N", 0.3292, 0.4942, 0.0128], ["N", 0.5059, 0.8342, 0.0109], ["N", 0.5012, 0.329, 0.0125], ["N", 0.6607, 0.6581, 0.0129], ["N", 0.8337, 0.9953, 0.0134], ["N", 0.6705, 0.1671, 0.0118], ["N", 0.8361, 0.4997, 0.0151], ["N", 0.0072, 0.8322, 0.0129], ["N", 0.0023, 0.3329, 0.0129], ["Ga", 0.1657, 0.6678, 0.0529], ["Ga", 0.3337, 0.9995, 0.0521], ["Ga", 0.1677, 0.1664, 0.0524], ["Ga", 0.3326, 0.4972, 0.0527], ["Ga", 0.5028, 0.8361, 0.0522], ["Ga", 0.5002, 0.3324, 0.0518], ["Ga", 0.6646, 0.6652, 0.0524], ["Ga", 0.8334, 0.9995, 0.0525], ["Ga", 0.667, 0.167, 0.0516], ["Ga", 0.8331, 0.4989, 0.0535], ["Ga", 0.0027, 0.8343, 0.0526], ["Ga", 0.0006, 0.3331, 0.0522], ["N", 0.0, 0.5, 0.0652], ["N", 0.1667, 0.8333, 0.0652], ["N", 0.0, 0.0, 0.0652], ["N", 0.1667, 0.3333, 0.0652], ["N", 0.3333, 0.6667, 0.0652], ["N", 0.3333, 0.1667, 0.0652], ["N", 0.5, 0.5, 0.0652], ["N", 0.6667, 0.8333, 0.0652], ["N", 0.5, 0.0, 0.0652], ["N", 0.6667, 0.3333, 0.0652], ["N", 0.8333, 0.6667, 0.0652], ["N", 0.8333, 0.1667, 0.0652], ["Ga", 0.0, 0.5, 0.1046], ["Ga", 0.1667, 0.8333, 0.1046], ["Ga", 0.0, 0.0, 0.1046], ["Ga", 0.1667, 0.3333, 0.1046], ["Ga", 0.3333, 0.6667, 0.1046], ["Ga", 0.3333, 0.1667, 0.1046], ["Ga", 0.5, 0.5, 0.1046], ["Ga", 0.6667, 0.8333, 0.1046], ["Ga", 0.5, 0.0, 0.1046], ["Ga", 0.6667, 0.3333, 0.1046], ["Ga", 0.8333, 0.6667, 0.1046], ["Ga", 0.8333, 0.1667, 0.1046], ["N", 0.1667, 0.6667, 0.1175], ["N", 0.3333, 1.0, 0.1175], ["N", 0.1667, 0.1667, 0.1175], ["N", 0.3333, 0.5, 0.1175], ["N", 0.5, 0.8333, 0.1175], ["N", 0.5, 0.3333, 0.1175], ["N", 0.6667, 0.6667, 0.1175], ["N", 0.8333, 1.0, 0.1175], ["N", 0.6667, 0.1667, 0.1175], ["N", 0.8333, 0.5, 0.1175], ["N", 0.0, 0.8333, 0.1175], ["N", 1.0, 0.3333, 0.1175], ["Ga", 0.1667, 0.6667, 0.1569], ["Ga", 0.3333, 1.0, 0.1569], ["Ga", 0.1667, 0.1667, 0.1569], ["Ga", 0.3333, 0.5, 0.1569], ["Ga", 0.5, 0.8333, 0.1569], ["Ga", 0.5, 0.3333, 0.1569], ["Ga", 0.6667, 0.6667, 0.1569], ["Ga", 0.8333, 1.0, 0.1569], ["Ga", 0.6667, 0.1667, 0.1569], ["Ga", 0.8333, 0.5, 0.1569], ["Ga", 0.0, 0.8333, 0.1569], ["Ga", 1.0, 0.3333, 0.1569], ["N", 0.0, 0.5, 0.1698], ["N", 0.1667, 0.8333, 0.1698], ["N", 0.0, 0.0, 0.1698], ["N", 0.1667, 0.3333, 0.1698], ["N", 0.3333, 0.6667, 0.1698], ["N", 0.3333, 0.1667, 0.1698], ["N", 0.5, 0.5, 0.1698], ["N", 0.6667, 0.8333, 0.1698], ["N", 0.5, 0.0, 0.1698], ["N", 0.6667, 0.3333, 0.1698], ["N", 0.8333, 0.6667, 0.1698], ["N", 0.8333, 0.1667, 0.1698], ["Ga", 0.0, 0.5, 0.2093], ["Ga", 0.1667, 0.8333, 0.2093], ["Ga", 0.0, 0.0, 0.2093], ["Ga", 0.1667, 0.3333, 0.2093], ["Ga", 0.3333, 0.6667, 0.2093], ["Ga", 0.3333, 0.1667, 0.2093], ["Ga", 0.5, 0.5, 0.2093], ["Ga", 0.6667, 0.8333, 0.2093], ["Ga", 0.5, 0.0, 0.2093], ["Ga", 0.6667, 0.3333, 0.2093], ["Ga", 0.8333, 0.6667, 0.2093], ["Ga", 0.8333, 0.1667, 0.2093], ["N", 0.1667, 0.6667, 0.2222], ["N", 0.3333, 1.0, 0.2222], ["N", 0.1667, 0.1667, 0.2222], ["N", 0.3333, 0.5, 0.2222], ["N", 0.5, 0.8333, 0.2222], ["N", 0.5, 0.3333, 0.2222], ["N", 0.6667, 0.6667, 0.2222], ["N", 0.8333, 1.0, 0.2222], ["N", 0.6667, 0.1667, 0.2222], ["N", 0.8333, 0.5, 0.2222], ["N", 0.0, 0.8333, 0.2222], ["N", 1.0, 0.3333, 0.2222], ["H", 0.3333, 1.0, 0.2427], ["H", 0.1667, 0.1667, 0.2427], ["H", 0.3333, 0.5, 0.2427], ["H", 0.5, 0.8333, 0.2427], ["H", 0.6667, 0.6667, 0.2427], ["H", 0.6667, 0.1667, 0.2427], ["H", 0.8333, 0.5, 0.2427], ["H", 0.0, 0.8333, 0.2427], ["H", 1.0, 0.3333, 0.2427], ["Si", 0.8276, 0.6415, 0.9029], ["Si", 0.6798, 0.8912, 0.7215], ["O", 0.2284, 0.4913, 0.8568], ["O", 0.3727, 0.7315, 0.8118], ["O", 0.0339, 0.1717, 0.6414], ["O", 0.4357, 0.4507, 0.9638], ["Si", 0.6561, 0.3494, 0.82], ["Si", 0.9906, 0.1403, 0.9499], ["O", 0.93, 0.9875, 0.6751], ["Ba", 0.1598, 0.6815, 0.9115], ["Si", 0.4085, 0.6169, 0.8], ["N", 0.9216, 0.6953, 0.8745], ["Si", 0.3453, 0.8148, 0.8352], ["Ba", 0.6922, 0.5749, 0.713], ["N", 0.1799, 0.6712, 0.6433], ["O", 0.4882, 0.2391, 0.8211], ["N", 0.8731, 0.5455, 0.9212], ["O", 0.6932, 0.833, 0.6009], ["O", 0.9148, 0.787, 0.7181], ["Si", 0.8692, 0.5834, 0.8489], ["O", 0.2761, 0.4749, 0.788], ["O", 0.4486, 0.3232, 0.6468], ["Si", 0.4339, 0.0408, 0.7614], ["Si", 0.7167, 0.9975, 0.6139], ["Si", 0.4293, 0.661, 0.7429], ["O", 0.7232, 0.738, 0.647], ["O", 0.2071, 0.2266, 0.679], ["O", 0.3563, 0.1059, 0.6799], ["Si", 0.0839, 0.3687, 0.8725], ["N", 0.3925, 0.972, 0.6377], ["Si", 0.432, 0.1063, 0.8897], ["Si", 0.3402, 0.444, 0.8454], ["N", 0.822, 0.6717, 0.6026], ["Si", 0.3024, 0.0337, 0.6189], ["Si", 0.5876, 0.9604, 0.8652], ["O", 0.7225, 0.9889, 0.7882], ["O", 0.2165, 0.8529, 0.9607], ["O", 0.4591, 0.5634, 0.8261], ["O", 0.4582, 0.5608, 0.7235], ["Si", 0.3042, 0.3604, 0.9447], ["O", 0.7173, 0.3918, 0.9644], ["Si", 0.0111, 0.263, 0.6198], ["N", 0.3464, 0.0022, 0.9149], ["O", 0.1791, 0.7442, 0.8388], ["N", 0.4179, 0.4071, 0.8709], ["N", 0.5322, 0.5249, 0.6065], ["Si", 0.0588, 0.6509, 0.8166], ["Ba", 0.7792, 0.2301, 0.9161], ["O", 0.3311, 0.8763, 0.7635], ["O", 0.7064, 0.9545, 0.8812], ["Si", 0.3534, 0.0919, 0.8309], ["O", 0.6593, 0.5564, 0.896], ["Ba", 0.2036, 0.5015, 0.6956], ["O", 0.5186, 0.8204, 0.7298], ["O", 0.7168, 0.0489, 0.7141], ["O", 0.9711, 0.9761, 0.9621], ["Si", 0.2848, 0.7998, 0.6224], ["O", 0.5539, 0.0826, 0.7836], ["O", 0.3271, 0.1286, 0.9636], ["Si", 0.9881, 0.7896, 0.7454], ["O", 0.9549, 0.1142, 0.9191], ["O", 0.0178, 0.3163, 0.8026], ["O", 0.4435, 0.9236, 0.6914], ["O", 0.0011, 0.2585, 0.6913], ["O", 0.2167, 0.0866, 0.6369], ["Si", 0.1909, 0.0691, 0.7804], ["O", 0.7561, 0.8666, 0.7471], ["O", 0.314, 0.2579, 0.9209], ["O", 0.0018, 0.3835, 0.6374], ["O", 0.8534, 0.7888, 0.9198], ["Si", 0.8215, 0.5256, 0.6138], ["O", 0.1484, 0.2683, 0.882], ["N", 0.9258, 0.6893, 0.8191], ["O", 0.6299, 0.9922, 0.8331], ["Si", 0.9198, 0.3338, 0.8258], ["O", 0.3978, 0.1941, 0.6008], ["Si", 0.7721, 0.8827, 0.6652], ["O", 0.7173, 0.9679, 0.646], ["O", 0.954, 0.2643, 0.8522], ["O", 0.7005, 0.807, 0.9627], ["Si", 0.5782, 0.0587, 0.7074], ["O", 0.6056, 0.1575, 0.6802], ["Si", 0.6609, 0.0766, 0.805], ["Si", 0.8568, 0.5307, 0.9538], ["Si", 0.6877, 0.8337, 0.7778], ["Si", 0.3003, 0.3509, 0.8972], ["O", 0.5189, 0.1014, 0.7331], ["Si", 0.5799, 0.4212, 0.8768], ["Si", 0.516, 0.3631, 0.6163], ["O", 0.9675, 0.5295, 0.6006], ["O", 0.0286, 0.4259, 0.8954], ["Si", 0.2058, 0.7159, 0.7582], ["N", 0.5189, 0.6972, 0.7741], ["O", 0.095, 0.7317, 0.7391], ["O", 0.1457, 0.3431, 0.6005], ["O", 0.8608, 0.6629, 0.764], ["N", 0.1472, 0.2768, 0.9613], ["N", 0.7488, 0.2545, 0.8147], ["N", 0.6948, 0.4446, 0.85], ["Si", 0.0299, 0.5406, 0.6346], ["O", 0.3406, 0.1166, 0.7657], ["O", 0.5592, 0.0816, 0.8774], ["Si", 0.3066, 0.1914, 0.6615], ["O", 0.4264, 0.8213, 0.8629], ["O", 0.3044, 0.4654, 0.9193], ["O", 0.5917, 0.0022, 0.599], ["O", 0.4941, 0.0197, 0.9615], ["O", 0.3292, 0.0931, 0.8633], ["O", 0.1199, 0.656, 0.7872], ["Si", 0.0333, 0.1602, 0.674], ["Si", 0.6861, 0.6864, 0.6153], ["N", 0.6706, 0.3737, 0.6059], ["N", 0.2126, 0.883, 0.602], ["Si", 0.1663, 0.3194, 0.7989], ["O", 0.3571, 0.7407, 0.6015], ["O", 0.9973, 0.5384, 0.9659], ["O", 0.8828, 0.5368, 0.6442], ["O", 0.2376, 0.3072, 0.8269], ["O", 0.5398, 0.2783, 0.8933], ["N", 0.2611, 0.6185, 0.7435], ["O", 0.7544, 0.763, 0.7973], ["O", 0.8649, 0.1558, 0.9641], ["O", 0.1516, 0.1939, 0.7795], ["O", 0.0698, 0.9308, 0.7651], ["Si", 0.3479, 0.007, 0.9488], ["Ba", 0.9443, 0.9799, 0.8767], ["O", 0.3907, 0.9708, 0.825], ["Si", 0.446, 0.0346, 0.6694], ["N", 0.9621, 0.4986, 0.8344], ["Si", 0.8396, 0.8149, 0.9515], ["O", 0.6911, 0.4735, 0.7972], ["O", 0.8536, 0.6818, 0.966], ["Si", 0.8043, 0.6454, 0.7948], ["N", 0.8634, 0.1438, 0.6025], ["O", 0.215, 0.0501, 0.8126], ["O", 0.6883, 0.8171, 0.6933]]}, "structure_after_r2scan": {"lattice_angstrom": [[9.567, 5.524, 0.0], [-9.567, 5.524, 0.0], [0.0, 0.0, 49.646]], "sites_fractional": [["Ga", 0.997, 0.5051, 0.5636], ["Ga", 0.1714, 0.8396, 0.5656], ["Ga", 0.9995, 0.0033, 0.5592], ["Ga", 0.1653, 0.3396, 0.5656], ["Ga", 0.3335, 0.676, 0.567], ["Ga", 0.3415, 0.1704, 0.5629], ["Ga", 0.5011, 0.5074, 0.5673], ["Ga", 0.6653, 0.8332, 0.5622], ["Ga", 0.5109, 0.0006, 0.5662], ["Ga", 0.6649, 0.3376, 0.5672], ["Ga", 0.8317, 0.6706, 0.565], ["Ga", 0.8349, 0.171, 0.5664], ["N", 0.1653, 0.6702, 0.5523], ["N", 0.3435, 0.0046, 0.552], ["N", 0.1702, 0.1706, 0.553], ["N", 0.3339, 0.5065, 0.554], ["N", 0.5008, 0.8338, 0.551], ["N", 0.5016, 0.3416, 0.5522], ["N", 0.6654, 0.6681, 0.5513], ["N", 0.8326, 0.0023, 0.551], ["N", 0.6702, 0.1745, 0.553], ["N", 0.8297, 0.5029, 0.5517], ["N", 0.0015, 0.8367, 0.5522], ["N", 0.9983, 0.3378, 0.5521], ["Ga", 0.167, 0.6669, 0.5131], ["Ga", 0.3356, 0.0002, 0.5129], ["Ga", 0.1687, 0.1689, 0.5124], ["Ga", 0.3345, 0.5021, 0.514], ["Ga", 0.4991, 0.8333, 0.5125], ["Ga", 0.5018, 0.3359, 0.5131], ["Ga", 0.666, 0.6659, 0.5125], ["Ga", 0.8317, 0.0005, 0.5118], ["Ga", 0.6669, 0.1682, 0.5137], ["Ga", 0.832, 0.4994, 0.5129], ["Ga", 0.0001, 0.8318, 0.5124], ["Ga", 0.9991, 0.3337, 0.513], ["N", 0.0, 0.5, 0.5], ["N", 0.1667, 0.8333, 0.5], ["N", 0.0, 0.0, 0.5], ["N", 0.1667, 0.3333, 0.5], ["N", 0.3333, 0.6667, 0.5], ["N", 0.3333, 0.1667, 0.5], ["N", 0.5, 0.5, 0.5], ["N", 0.6667, 0.8333, 0.5], ["N", 0.5, 0.0, 0.5], ["N", 0.6667, 0.3333, 0.5], ["N", 0.8333, 0.6667, 0.5], ["N", 0.8333, 0.1667, 0.5], ["Ga", 0.0, 0.5, 0.4605], ["Ga", 0.1667, 0.8333, 0.4605], ["Ga", 0.0, 0.0, 0.4605], ["Ga", 0.1667, 0.3333, 0.4605], ["Ga", 0.3333, 0.6667, 0.4605], ["Ga", 0.3333, 0.1667, 0.4605], ["Ga", 0.5, 0.5, 0.4605], ["Ga", 0.6667, 0.8333, 0.4605], ["Ga", 0.5, 0.0, 0.4605], ["Ga", 0.6667, 0.3333, 0.4605], ["Ga", 0.8333, 0.6667, 0.4605], ["Ga", 0.8333, 0.1667, 0.4605], ["N", 0.1667, 0.6667, 0.4476], ["N", 0.3333, 1.0, 0.4476], ["N", 0.1667, 0.1667, 0.4476], ["N", 0.3333, 0.5, 0.4476], ["N", 0.5, 0.8333, 0.4476], ["N", 0.5, 0.3333, 0.4476], ["N", 0.6667, 0.6667, 0.4476], ["N", 0.8333, 1.0, 0.4476], ["N", 0.6667, 0.1667, 0.4476], ["N", 0.8333, 0.5, 0.4476], ["N", 0.0, 0.8333, 0.4476], ["N", 1.0, 0.3333, 0.4476], ["Ga", 0.1667, 0.6667, 0.4082], ["Ga", 0.3333, 1.0, 0.4082], ["Ga", 0.1667, 0.1667, 0.4082], ["Ga", 0.3333, 0.5, 0.4082], ["Ga", 0.5, 0.8333, 0.4082], ["Ga", 0.5, 0.3333, 0.4082], ["Ga", 0.6667, 0.6667, 0.4082], ["Ga", 0.8333, 1.0, 0.4082], ["Ga", 0.6667, 0.1667, 0.4082], ["Ga", 0.8333, 0.5, 0.4082], ["Ga", 0.0, 0.8333, 0.4082], ["Ga", 1.0, 0.3333, 0.4082], ["N", 0.0, 0.5, 0.3953], ["N", 0.1667, 0.8333, 0.3953], ["N", 0.0, 0.0, 0.3953], ["N", 0.1667, 0.3333, 0.3953], ["N", 0.3333, 0.6667, 0.3953], ["N", 0.3333, 0.1667, 0.3953], ["N", 0.5, 0.5, 0.3953], ["N", 0.6667, 0.8333, 0.3953], ["N", 0.5, 0.0, 0.3953], ["N", 0.6667, 0.3333, 0.3953], ["N", 0.8333, 0.6667, 0.3953], ["N", 0.8333, 0.1667, 0.3953], ["Ga", 0.0, 0.5, 0.3559], ["Ga", 0.1667, 0.8333, 0.3559], ["Ga", 0.0, 0.0, 0.3559], ["Ga", 0.1667, 0.3333, 0.3559], ["Ga", 0.3333, 0.6667, 0.3559], ["Ga", 0.3333, 0.1667, 0.3559], ["Ga", 0.5, 0.5, 0.3559], ["Ga", 0.6667, 0.8333, 0.3559], ["Ga", 0.5, 0.0, 0.3559], ["Ga", 0.6667, 0.3333, 0.3559], ["Ga", 0.8333, 0.6667, 0.3559], ["Ga", 0.8333, 0.1667, 0.3559], ["N", 0.1667, 0.6667, 0.343], ["N", 0.3333, 1.0, 0.343], ["N", 0.1667, 0.1667, 0.343], ["N", 0.3333, 0.5, 0.343], ["N", 0.5, 0.8333, 0.343], ["N", 0.5, 0.3333, 0.343], ["N", 0.6667, 0.6667, 0.343], ["N", 0.8333, 1.0, 0.343], ["N", 0.6667, 0.1667, 0.343], ["N", 0.8333, 0.5, 0.343], ["N", 0.0, 0.8333, 0.343], ["N", 1.0, 0.3333, 0.343], ["H", 0.3333, 1.0, 0.3225], ["H", 0.1667, 0.1667, 0.3225], ["H", 0.3333, 0.5, 0.3225], ["H", 0.5, 0.8333, 0.3225], ["H", 0.6667, 0.6667, 0.3225], ["H", 0.6667, 0.1667, 0.3225], ["H", 0.8333, 0.5, 0.3225], ["H", 0.0, 0.8333, 0.3225], ["H", 1.0, 0.3333, 0.3225], ["Ga", 0.9989, 0.4988, 0.0013], ["Ga", 0.1735, 0.8336, 0.9973], ["Ga", 0.0007, 0.9951, 0.0013], ["Ga", 0.1593, 0.322, 0.9981], ["Ga", 0.3336, 0.6642, 0.0059], ["Ga", 0.333, 0.1582, 0.9992], ["Ga", 0.4904, 0.4867, 0.9983], ["Ga", 0.6692, 0.8273, 0.9988], ["Ga", 0.4995, 0.002, 0.9979], ["Ga", 0.6693, 0.3352, 0.9998], ["Ga", 0.8321, 0.6632, 0.0041], ["Ga", 0.8336, 0.163, 0.0002], ["N", 0.1682, 0.6668, 0.013], ["N", 0.3343, 0.9943, 0.0139], ["N", 0.1667, 0.1611, 0.0132], ["N", 0.3267, 0.493, 0.0125], ["N", 0.5039, 0.833, 0.0111], ["N", 0.4988, 0.3275, 0.0126], ["N", 0.6581, 0.6559, 0.0128], ["N", 0.8323, 0.9939, 0.0134], ["N", 0.6681, 0.1659, 0.012], ["N", 0.8339, 0.499, 0.0152], ["N", 0.0046, 0.831, 0.0128], ["N", 1.0, 0.3318, 0.0129], ["Ga", 0.1655, 0.6676, 0.0526], ["Ga", 0.3334, 0.9995, 0.052], ["Ga", 0.1673, 0.166, 0.052], ["Ga", 0.3322, 0.4971, 0.0523], ["Ga", 0.5025, 0.836, 0.052], ["Ga", 0.4998, 0.3321, 0.0516], ["Ga", 0.6643, 0.6648, 0.0521], ["Ga", 0.8334, 0.9994, 0.0523], ["Ga", 0.6667, 0.1669, 0.0515], ["Ga", 0.8328, 0.499, 0.0533], ["Ga", 0.0023, 0.8342, 0.0522], ["Ga", 0.0004, 0.333, 0.0519], ["N", 0.0, 0.5, 0.0652], ["N", 0.1667, 0.8333, 0.0652], ["N", 0.0, 0.0, 0.0652], ["N", 0.1667, 0.3333, 0.0652], ["N", 0.3333, 0.6667, 0.0652], ["N", 0.3333, 0.1667, 0.0652], ["N", 0.5, 0.5, 0.0652], ["N", 0.6667, 0.8333, 0.0652], ["N", 0.5, 0.0, 0.0652], ["N", 0.6667, 0.3333, 0.0652], ["N", 0.8333, 0.6667, 0.0652], ["N", 0.8333, 0.1667, 0.0652], ["Ga", 0.0, 0.5, 0.1046], ["Ga", 0.1667, 0.8333, 0.1046], ["Ga", 0.0, 0.0, 0.1046], ["Ga", 0.1667, 0.3333, 0.1046], ["Ga", 0.3333, 0.6667, 0.1046], ["Ga", 0.3333, 0.1667, 0.1046], ["Ga", 0.5, 0.5, 0.1046], ["Ga", 0.6667, 0.8333, 0.1046], ["Ga", 0.5, 0.0, 0.1046], ["Ga", 0.6667, 0.3333, 0.1046], ["Ga", 0.8333, 0.6667, 0.1046], ["Ga", 0.8333, 0.1667, 0.1046], ["N", 0.1667, 0.6667, 0.1175], ["N", 0.3333, 1.0, 0.1175], ["N", 0.1667, 0.1667, 0.1175], ["N", 0.3333, 0.5, 0.1175], ["N", 0.5, 0.8333, 0.1175], ["N", 0.5, 0.3333, 0.1175], ["N", 0.6667, 0.6667, 0.1175], ["N", 0.8333, 1.0, 0.1175], ["N", 0.6667, 0.1667, 0.1175], ["N", 0.8333, 0.5, 0.1175], ["N", 0.0, 0.8333, 0.1175], ["N", 1.0, 0.3333, 0.1175], ["Ga", 0.1667, 0.6667, 0.1569], ["Ga", 0.3333, 1.0, 0.1569], ["Ga", 0.1667, 0.1667, 0.1569], ["Ga", 0.3333, 0.5, 0.1569], ["Ga", 0.5, 0.8333, 0.1569], ["Ga", 0.5, 0.3333, 0.1569], ["Ga", 0.6667, 0.6667, 0.1569], ["Ga", 0.8333, 1.0, 0.1569], ["Ga", 0.6667, 0.1667, 0.1569], ["Ga", 0.8333, 0.5, 0.1569], ["Ga", 0.0, 0.8333, 0.1569], ["Ga", 1.0, 0.3333, 0.1569], ["N", 0.0, 0.5, 0.1698], ["N", 0.1667, 0.8333, 0.1698], ["N", 0.0, 0.0, 0.1698], ["N", 0.1667, 0.3333, 0.1698], ["N", 0.3333, 0.6667, 0.1698], ["N", 0.3333, 0.1667, 0.1698], ["N", 0.5, 0.5, 0.1698], ["N", 0.6667, 0.8333, 0.1698], ["N", 0.5, 0.0, 0.1698], ["N", 0.6667, 0.3333, 0.1698], ["N", 0.8333, 0.6667, 0.1698], ["N", 0.8333, 0.1667, 0.1698], ["Ga", 0.0, 0.5, 0.2093], ["Ga", 0.1667, 0.8333, 0.2093], ["Ga", 0.0, 0.0, 0.2093], ["Ga", 0.1667, 0.3333, 0.2093], ["Ga", 0.3333, 0.6667, 0.2093], ["Ga", 0.3333, 0.1667, 0.2093], ["Ga", 0.5, 0.5, 0.2093], ["Ga", 0.6667, 0.8333, 0.2093], ["Ga", 0.5, 0.0, 0.2093], ["Ga", 0.6667, 0.3333, 0.2093], ["Ga", 0.8333, 0.6667, 0.2093], ["Ga", 0.8333, 0.1667, 0.2093], ["N", 0.1667, 0.6667, 0.2222], ["N", 0.3333, 1.0, 0.2222], ["N", 0.1667, 0.1667, 0.2222], ["N", 0.3333, 0.5, 0.2222], ["N", 0.5, 0.8333, 0.2222], ["N", 0.5, 0.3333, 0.2222], ["N", 0.6667, 0.6667, 0.2222], ["N", 0.8333, 1.0, 0.2222], ["N", 0.6667, 0.1667, 0.2222], ["N", 0.8333, 0.5, 0.2222], ["N", 0.0, 0.8333, 0.2222], ["N", 1.0, 0.3333, 0.2222], ["H", 0.3333, 1.0, 0.2427], ["H", 0.1667, 0.1667, 0.2427], ["H", 0.3333, 0.5, 0.2427], ["H", 0.5, 0.8333, 0.2427], ["H", 0.6667, 0.6667, 0.2427], ["H", 0.6667, 0.1667, 0.2427], ["H", 0.8333, 0.5, 0.2427], ["H", 0.0, 0.8333, 0.2427], ["H", 1.0, 0.3333, 0.2427], ["Si", 0.8117, 0.632, 0.9024], ["Si", 0.6626, 0.8784, 0.7216], ["O", 0.2115, 0.4783, 0.8563], ["O", 0.3597, 0.7199, 0.8117], ["O", 0.0196, 0.1606, 0.6421], ["O", 0.4241, 0.438, 0.964], ["Si", 0.6391, 0.3379, 0.8199], ["Si", 0.9804, 0.134, 0.9495], ["O", 0.917, 0.972, 0.6749], ["Ba", 0.1429, 0.6846, 0.9038], ["Si", 0.3895, 0.6017, 0.7995], ["N", 0.907, 0.6861, 0.8742], ["Si", 0.3296, 0.8032, 0.8345], ["Ba", 0.6688, 0.5627, 0.719], ["N", 0.1696, 0.6634, 0.6434], ["O", 0.4708, 0.2289, 0.8212], ["N", 0.8628, 0.5411, 0.9208], ["O", 0.684, 0.8259, 0.6009], ["O", 0.8972, 0.7778, 0.7182], ["Si", 0.8523, 0.573, 0.8486], ["O", 0.2532, 0.4613, 0.7884], ["O", 0.435, 0.3136, 0.6466], ["Si", 0.4164, 0.0281, 0.7615], ["Si", 0.7064, 0.9898, 0.6145], ["Si", 0.4083, 0.65, 0.7425], ["O", 0.7091, 0.7266, 0.647], ["O", 0.1926, 0.2156, 0.6791], ["O", 0.3409, 0.0957, 0.6797], ["Si", 0.0685, 0.3583, 0.8725], ["N", 0.3783, 0.9621, 0.6379], ["Si", 0.4203, 0.0988, 0.8891], ["Si", 0.3229, 0.4299, 0.8447], ["N", 0.8119, 0.6641, 0.6029], ["Si", 0.2909, 0.0249, 0.619], ["Si", 0.5713, 0.9506, 0.8648], ["O", 0.6997, 0.9728, 0.7876], ["O", 0.2114, 0.8497, 0.9611], ["O", 0.4418, 0.5482, 0.8255], ["O", 0.4333, 0.5492, 0.7224], ["Si", 0.2942, 0.3498, 0.9442], ["O", 0.711, 0.3909, 0.9648], ["Si", 0.0012, 0.2538, 0.6205], ["N", 0.3417, 0.9956, 0.9149], ["O", 0.1636, 0.7321, 0.8388], ["N", 0.4014, 0.3952, 0.8706], ["N", 0.5223, 0.5169, 0.6066], ["Si", 0.0415, 0.6386, 0.8165], ["Ba", 0.7655, 0.2168, 0.914], ["O", 0.3146, 0.864, 0.7649], ["O", 0.6867, 0.9465, 0.8825], ["Si", 0.3377, 0.0803, 0.8307], ["O", 0.6437, 0.5464, 0.8959], ["Ba", 0.1838, 0.4834, 0.697], ["O", 0.5019, 0.8109, 0.7301], ["O", 0.7001, 0.0362, 0.7142], ["O", 0.9624, 0.9702, 0.9619], ["Si", 0.2731, 0.7909, 0.6225], ["O", 0.5381, 0.0753, 0.7837], ["O", 0.3239, 0.124, 0.9637], ["Si", 0.9725, 0.7815, 0.7452], ["O", 0.9399, 0.1032, 0.9191], ["O", 0.9964, 0.297, 0.8036], ["O", 0.4229, 0.9091, 0.6915], ["O", 0.9813, 0.2375, 0.6927], ["O", 0.2044, 0.0787, 0.6364], ["Si", 0.1744, 0.0579, 0.7803], ["O", 0.7366, 0.8494, 0.747], ["O", 0.2977, 0.244, 0.9205], ["O", 0.9927, 0.3754, 0.6376], ["O", 0.8383, 0.7804, 0.9193], ["Si", 0.8122, 0.5182, 0.614], ["O", 0.1319, 0.2575, 0.8823], ["N", 0.9096, 0.6782, 0.8189], ["O", 0.6188, 0.9799, 0.8331], ["Si", 0.9013, 0.3213, 0.8264], ["O", 0.3884, 0.1873, 0.6008], ["Si", 0.7577, 0.8695, 0.6656], ["O", 0.7043, 0.9567, 0.6462], ["O", 0.9337, 0.2516, 0.8533], ["O", 0.693, 0.8029, 0.9629], ["Si", 0.5593, 0.0418, 0.7076], ["O", 0.5887, 0.1415, 0.6804], ["Si", 0.6435, 0.0646, 0.8049], ["Si", 0.8506, 0.5269, 0.9531], ["Si", 0.6666, 0.8179, 0.7777], ["Si", 0.2854, 0.3393, 0.8969], ["O", 0.5, 0.0859, 0.7331], ["Si", 0.5643, 0.4117, 0.8763], ["Si", 0.5046, 0.3543, 0.6165], ["O", 0.9582, 0.5217, 0.6006], ["O", 0.0166, 0.4175, 0.8956], ["Si", 0.1879, 0.7053, 0.7582], ["N", 0.499, 0.6795, 0.7734], ["O", 0.0805, 0.7257, 0.7392], ["O", 0.1368, 0.3312, 0.6011], ["O", 0.8452, 0.6528, 0.7639], ["N", 0.1378, 0.2681, 0.9612], ["N", 0.7301, 0.2417, 0.8155], ["N", 0.6786, 0.4349, 0.8498], ["Si", 0.0207, 0.5325, 0.6346], ["O", 0.3241, 0.1053, 0.7655], ["O", 0.5453, 0.0753, 0.8757], ["Si", 0.2922, 0.1818, 0.6613], ["O", 0.4099, 0.8119, 0.8627], ["O", 0.2955, 0.4554, 0.9193], ["O", 0.5812, 0.9954, 0.5997], ["O", 0.4885, 0.0139, 0.9617], ["O", 0.3128, 0.08, 0.8632], ["O", 0.1027, 0.6424, 0.7872], ["Si", 0.0177, 0.1452, 0.6747], ["Si", 0.6752, 0.6784, 0.6156], ["N", 0.6607, 0.3665, 0.6062], ["N", 0.2018, 0.8752, 0.6018], ["Si", 0.1463, 0.3049, 0.799], ["O", 0.347, 0.7328, 0.6015], ["O", 0.9898, 0.5359, 0.9661], ["O", 0.8738, 0.5282, 0.6442], ["O", 0.2185, 0.2917, 0.8268], ["O", 0.5259, 0.2701, 0.8933], ["N", 0.2417, 0.6073, 0.7435], ["O", 0.7339, 0.7483, 0.7972], ["O", 0.8565, 0.1505, 0.9642], ["O", 0.1343, 0.1819, 0.7792], ["O", 0.0512, 0.9194, 0.7657], ["Si", 0.3427, 0.0009, 0.9486], ["Ba", 0.9227, 0.97, 0.8754], ["O", 0.377, 0.9603, 0.8248], ["Si", 0.4295, 0.0221, 0.6697], ["N", 0.9462, 0.4873, 0.8347], ["Si", 0.8304, 0.8095, 0.9509], ["O", 0.6746, 0.4621, 0.797], ["O", 0.8477, 0.6796, 0.9658], ["Si", 0.7882, 0.6343, 0.7946], ["N", 0.8539, 0.1358, 0.6029], ["O", 0.1989, 0.0376, 0.8124], ["O", 0.6711, 0.8056, 0.6933]]}, "definitions": "The barrier for holes is the channel's valence edge less the insulator's, and that for electrons is the insulator's conduction edge less the channel's. By our own rule, the glass's valence edge passes over one filled level for every 20 anions, which in oxides usually puts it 0.2 to 0.7 eV under the highest, and with nitrogen can put it further. Its conduction edge passes over up to as many empty levels that are spread over fewer than ten atoms.", "run_times": ["r²SCAN and HSE06 on the channel's crystal (4 atoms): 11 s on 16 vCPUs (Intel Xeon).", "melt, quench and vibrations of the glass with PET-MAD, 6 runs (112 atoms): 2,120 to 2,787 s each on 4 vCPUs (AMD EPYC).", "r²SCAN relaxation of the glass in the DFT code, 6 runs (112 atoms): 194 to 450 s each on 16 vCPUs (Intel Xeon).", "levels of the glass in the DFT code, once with HSE06 and twice with dielectric-dependent PBE0, 6 runs (112 atoms): 291 to 710 s each on 16 vCPUs (Intel Xeon).", "melt and quench of the insulator on the channel with PET-MAD, 10 runs (304 atoms): 687 to 2,940 s each on 16 vCPUs (AMD EPYC, Intel Xeon).", "r²SCAN relaxation of the stack in the DFT code, 10 runs (394 atoms): 501 to 1,030 s each on 16 vCPUs (Intel Xeon)."]}